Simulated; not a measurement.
{"formula": "Ni7Ga3", "space_group": "C2/m", "property": "relaxed structure and formation energy", "method": {"name": "r²SCAN", "program": "dft", "known_error": "On magnetic metals in our tests, it missed measured formation enthalpies by 0.08 eV per atom and volumes by 2% on average. Its competing phases and elements may have used any of our builds. Put on one zero, their energies agreed within 0.13 meV per atom in nine of ten, but about one magnetic run in fifty ended in another state."}, "notes": ["A learned potential took the relaxation's first steps, and DFT finished it. No distortion of lower symmetry was looked for, except any that an order of spins or orbitals brings, so the crystal may be unstable against one.", "The hull is built from a list of measured and predicted phases of these elements, in the same method. Most of those were relaxed by a learned potential and then loosely by DFT, which in a few left the potential's cell as it was.", "In our tests the cohesive energies of 22 transition metals missed by 0.4 eV per atom on average, and a compound carries its elements' errors in proportion.", "The states at the Fermi level are averaged over about 0.1 eV.", "A label such as Ni1 counts that element's sites, in the structure's order.", "The formation energy is relative to ferromagnetic fcc Ni and α-Ga."], "caution": "Some of these results are doubtful; see the notes after them.", "values": {"formation_energy_eV_per_atom": -0.299, "energy_above_hull_meV_per_atom": 12, "cohesive_energy_eV_per_atom": 4.41, "band_gap_eV": 0.0, "states_at_fermi_level_per_eV_per_atom": 0.49, "unenhanced_sommerfeld_coefficient_mJ_per_K2_per_mol_of_atoms": 1.16, "density_g_per_cm3": 9.16, "volume_Å3_per_atom": 11.24, "magnetic_order": "antiferromagnetic", "kind_of_order_is_decided_in_this_method": false, "net_moment_μB_per_formula_unit": 0.0, "dimensions_of_bonding": 3, "is_polar": false, "nearest_neighbours_Å": {"Ni–Ga": 2.4, "Ni–Ni": 2.5}, "neighbours": {"Ni1": "4 Ga (2 at 2.40 and 2 at 2.50 Å) and 8 Ni (4 at 2.51 and 4 at 2.56 Å) [cuboctahedron]", "Ni2": "5 Ga at 2.42 to 2.58 Å and 7 Ni at 2.50 to 2.62 Å [cuboctahedron]", "Ni3": "5 Ga (2 at 2.45, 1 at 2.52 and 2 at 2.55 Å) and 7 Ni at 2.50 to 2.57 Å [cuboctahedron]", "Ni4": "8 Ni (3 at 2.50 and 5 at 2.51 Å) and 4 Ga (2 at 2.51 and 2 at 2.53 Å) [cuboctahedron]", "Ga1": "12 Ni (4 at 2.50, 4 at 2.51 and 4 at 2.55 Å) [cuboctahedron]", "Ga2": "10 Ni at 2.40 to 2.58 Å and 2 Ga at 2.81 Å [cuboctahedron]"}, "lowest_mixture_of_other_formulas": [{"formula": "Ni2Ga", "space_group": "Pmma", "share_of_atoms": 0.6, "formation_energy_eV_per_atom": -0.333, "structure_is_by_analogy": true}, {"formula": "Ni3Ga", "space_group": "Pm-3m", "share_of_atoms": 0.4, "formation_energy_eV_per_atom": -0.278, "structure_is_from": "the Materials Project"}], "energy_above_that_mixture_meV_per_atom": 12}, "structure": {"cell": {"a": 12.827, "b": 3.633, "c": 5.005, "beta": 105.5}, "sites": [["Ni", "2a", 0, 0, 0], ["Ni", "4i", 0.2023, 0, 0.615], ["Ni", "4i", 0.3952, 0, 0.1805], ["Ni", "4i", 0.4029, 0, 0.6841], ["Ga", "2c", 0, 0, 0.5], ["Ga", "4i", 0.194, 0, 0.1246]], "relaxed_in": "r²SCAN", "before_relaxation": {"source": "a calculated one, made by putting other elements into a structure from the Materials Project or the Crystallography Open Database and relaxing it with the learned potential PET-OMat", "space_group": "C2/m", "cell": {"a": 12.93, "b": 3.674, "c": 5.057, "beta": 104.85}, "sites": [["Ni", "2a", 0, 0, 0], ["Ni", "4i", 0.2015, 0, 0.617], ["Ni", "4i", 0.3952, 0, 0.1788], ["Ni", "4i", 0.4035, 0, 0.6833], ["Ga", "2c", 0, 0, 0.5], ["Ga", "4i", 0.1938, 0, 0.1274]]}}, "notes_on_the_results": {"notes": ["Learned potentials relaxed some other structures of this formula and put them higher, and DFT didn't calculate them, so one may still be lower. The nearest is in space group P-1, and is estimated to lie about 35 meV per atom higher.", "The relaxed crystal is itself among the listed phases, one built by analogy with a form of Pd₇Ga₃.", "The magnetic order is undecided, since the lowest states are too close to rank with confidence. Only some starts reach its moments, and DFT often gives such a metal moments that the real one lacks, so this one's may not be real."]}, "run_times": {"relaxation_and_ground_state": ["The learned potential PET-OMat, first guess at the structure, which DFT may not use (10 atoms): 7 s on 4 vCPUs (AMD EPYC).", "r²SCAN single point, 6 runs (10 atoms): from 12 s (315 k-points, light settings) to 22 s (80 k-points, spin-polarised) on 4 vCPUs (AMD EPYC), summing to 89 s.", "r²SCAN single point, 18 runs: from 9 s (10 atoms, 315 k-points, spin-polarised, light settings) to 53 s (20 atoms, 168 k-points, spin-polarised, light settings) on 16 vCPUs (AMD EPYC), summing to 7.5 min.", "r²SCAN relaxation, 3 runs (spin-polarised): from 33 s (10 atoms, 360 k-points, 7 steps) to 69 s (20 atoms, 480 k-points, 5 steps) on 16 vCPUs (AMD EPYC), summing to 2.3 min.", "r²SCAN single point with band energies (20 atoms, 480 k-points, bands at 262 k-points, spin-polarised): 88 s on 16 vCPUs (AMD EPYC).", "Together these used 3.1 vCPU-hours."]}}